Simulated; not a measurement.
{"series": "The hops that limit the travel of guests between the sites in zinc-blende ZnTe, at the charge -1", "what_changes": "the guest", "about": "These values are gathered from the members' own records, and the series may have further members that aren't given here. A pair of members is compared in the methods that have both. The methods disagree on it if two put it in opposite orders, each by more than any stated margin, and it's otherwise too close to tell if one is within that margin. Signs are counted likewise. A percentage is null where the mean size is within the margin. Agreement between methods doesn't show that they're right.", "quantities": [{"quantity": "the migration volume, in Å³", "methods_and_checks": ["Plane-wave PAW DFT, from supercells' stresses, with each method on its own lattice. This kind missed its check against measurements. The main methods missed five measured migration volumes, all small, by 93% of their mean size on average. Only one was in a host with a gap, germanium, where r²SCAN has the right sign but over twice the size. No saddle's anisotropy was checked. A migration volume can depend on the supercell's size, mostly in oxides and Ge. In r²SCAN a larger supercell changed 13 of 77 migration volumes by over 10% and 0.5 Å³, with a median of 19% among those. Ten of them were among the 32 in oxides, and two among the five in Ge."], "members": [{"member": "an interstitial As", "r²SCAN": 2.6, "HSE06": 2.5, "PBEsol": 1.5}, {"member": "an interstitial Au", "r²SCAN": -9.6, "HSE06": -9.0, "PBEsol": -11.0}, {"member": "an interstitial B", "r²SCAN": 2.1, "HSE06": 2.4, "PBEsol": 1.4}, {"member": "an interstitial Br", "r²SCAN": -4.8, "HSE06": -4.4, "PBEsol": -6.9}, {"member": "an interstitial Cl", "r²SCAN": -1.6, "HSE06": -1.5, "PBEsol": -3.4}, {"member": "an interstitial F", "r²SCAN": -1.3, "HSE06": -1.1, "PBEsol": -0.9}, {"member": "an interstitial H", "r²SCAN": -3.0, "HSE06": -2.7, "PBEsol": -2.5}], "agreement": {"margin": 0.7, "all methods": {"on_each_member's_sign": {"agree": 7, "disagree": 0}, "on_each_pair's_order": {"agree": 18, "disagree": 1, "too_close_to_tell": 2}}, "HSE06 against r²SCAN": {"on_each_member's_sign": {"agree": 7, "disagree": 0}, "on_each_pair's_order": {"agree": 19, "disagree": 0, "too_close_to_tell": 2}, "mean_difference": 0.257, "mean_absolute_difference_as_percent_of_the_mean_size": 8.0, "mean_absolute_difference_in_changes_between_members_as_percent_of_their_mean_size": 5.4}, "PBEsol against r²SCAN": {"on_each_member's_sign": {"agree": 7, "disagree": 0}, "on_each_pair's_order": {"agree": 18, "disagree": 1, "too_close_to_tell": 2}, "mean_difference": -0.886, "mean_absolute_difference_as_percent_of_the_mean_size": 32.0, "mean_absolute_difference_in_changes_between_members_as_percent_of_their_mean_size": 24.8}}}]}